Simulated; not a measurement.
{"formula": "Ca2Pd6GeB", "space_group": "R-3m", "property": "electric field gradients and quadrupole couplings", "method": {"name": "r²SCAN", "program": "our DFT code", "known_error": "In our tests on 74 crystals, 83 quadrupole couplings of various elements lay typically 10% from the measured ones, and within 25% four times in five, though small ones can be far off."}, "notes": ["The gradients are for atoms at rest. Vzz is the tensor's principal value of largest size. A coupling is the size of eQVzz/h, for the isotope's tabulated quadrupole moment Q (Stone, IAEA, INDC(NDS)-0833, 2021).", "The gradient at Pd is what is left of large parts that cancel. In our repeats of gradients over 0.3 × 10²¹ V/m² that passed our other checks, our DFT code's and VASP's sizes differed by over a quarter at 3 of 36 sites of Pd and 12 of 55 of Pt."], "caution": "Some of these results are doubtful; see the notes after them.", "structure": {"cell": {"a": 5.746, "c": 18.469}, "sites": [["Ca", "6c", 0, 0, 0.2804], ["Pd", "18h", 0.1598, 0.8402, 0.1047], ["Ge", "3a", 0, 0, 0], ["B", "3b", 0, 0, 0.5]], "relaxed_in": "r²SCAN", "starting_structure": "a calculated one from the Alexandria database"}, "values": {"sites": {"Ca": {"Vzz_1e21_V_per_m2": 0.82, "asymmetry": 0.0, "isotope": "43Ca", "quadrupole_coupling_size_MHz": 0.811, "highest_NQR_line_MHz": 0.174}, "Pd": {"Vzz_1e21_V_per_m2": -7.14, "asymmetry": 0.31, "isotope": "105Pd", "quadrupole_coupling_size_MHz": 114, "highest_NQR_line_MHz": 33.5}, "Ge": {"Vzz_1e21_V_per_m2": -16.3, "asymmetry": 0.0, "isotope": "73Ge", "quadrupole_coupling_size_MHz": 77.4, "highest_NQR_line_MHz": 12.9}, "B": {"Vzz_1e21_V_per_m2": -0.06, "asymmetry": 0.0, "Vzz_axis": "along c", "isotope": "11B", "quadrupole_coupling_size_MHz": 0.055, "highest_NQR_line_MHz": 0.028}}}, "ground_state": {"method": "r²SCAN", "program": "our DFT code", "energy_above_hull_meV_per_atom": 52, "magnetic_order": "none"}, "notes_on_the_results": {"notes": ["At B, a coarser mesh of k-points changes the gradient by 15%.", "By Löwdin's projections, B's p orbital along the axis of Vzz holds 0.91 electrons, and the two across it 0.87 each on average. These counts move charge from anions to cations, so they compare only between sites with like neighbours, and to about 0.03 electron. In our tests an imbalance of under 0.2 electron followed the gradient poorly.", "At Ca, Pd and Ge, a coarser mesh of k-points may change the gradient by up to a quarter, or by 0.04 × 10²¹ V/m² where it is small."]}, "run_times": {"this_property": ["Our DFT code, r²SCAN single point with electric field gradients, 2 runs (10 atoms): 7 s (11×11×11 k-mesh) and 18 s (2,560 k-points) on 16 vCPUs (AMD EPYC).", "Our DFT code, r²SCAN single point (10 atoms, 675 k-points): 30 s on 4 vCPUs (AMD EPYC).", "Together these used 8.7 vCPU-minutes."]}}